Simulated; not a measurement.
{"material": "amorphous Zr₀.₈Hf₀.₂O₂ on Si", "family": "amorphous insulators on silicon, germanium and other cubic channels", "design": {"channel": "Si", "host": "Zr", "guest": "Hf", "share": 0.2, "nitrogen": 0}, "what": "one periodic stack of amorphous Zr₀.₈Hf₀.₂O₂ and Si(001), with two interfaces", "formula": "Hf7Zr28O86Si88", "method": "A stack is periodic, with two abrupt interfaces on Si(001), and has no native oxide, interlayer, hydrogen or fixed charge. The insulator has just enough extra anions to take the electrons of the faces' cut bonds. The insulator was melted and quenched between the faces by the learned potential PET-MAD, with every mass set to 25 u, under restraints that keep the channel whole, its back bonds free of anions, the anions apart and the film unpolarised. Then r²SCAN relaxed it for up to about eight steps at one k-point, with the channel's inner planes held, and lined up the two sides by the potentials at their atoms. The insulator's edges are medians over 6 cells of the glass alone, which PET-MAD quenched and r²SCAN relaxed. They are from PBE0 with 1/ε∞ of exact exchange, in one snapshot of PET-MAD's zero-point and 300 K vibrations. The channel's edges are HSE06's at r²SCAN's lattice, with the valence edge raised as spin–orbit coupling raises r²SCAN's. The code is our DFT code, but for the channel's lattice and spin–orbit shift and the glass's ε∞, which are VASP's.", "check_against_measurements": {"summary": "This method failed its check, against internal photoemission from one group on 12 channels and photoemission from seven groups on silicon. Between channels, a change in the insulator's conduction edge over the channel's valence edge was 0.68 eV off (root mean square), where 0.5 was allowed and predicting no change gives 0.70. A change of insulator was 0.69 eV off for electrons, against 0.64, and 0.87 for holes, against 0.92. Without silica, both were about twice as far off as predicting no change. Against internal photoemission, the conduction edges of insulators other than silica lay 0.5 eV too low on silicon, on average, and 0.5 eV too high on germanium. Barriers for holes were 0.7 eV too high on average, and Al₂O₃'s and HfO₂'s on silicon 0.9 to 2.3 eV too high. Nine of the alloy channels weren't compared, SiGe among them. The channel's gap, which the barrier for electrons subtracts, is unchecked, as are the density, the permittivity and the bonds.", "properties": {}}, "caveats": ["The potential feels no long-range field, and it sets where the ions near the interface end up, and so the interface's dipole. Melting eight pairs again in r²SCAN moved their mean barriers by up to 0.7 eV, and the standard errors leave that out.", "A stack has a gap if r²SCAN gives it over 0.3 eV at its one k-point. The others are averaged in, and the mean is unsound if they are the majority.", "By our own rule, a cell is partly crystallised if its cations' strongest Bragg peak is over half a perfect crystal's. Glassy ones have 0.15 to 0.4 of it, and some lie between.", "The hybrid's gaps of these glasses can miss those of real films by about 2 eV either way. Silica's is 9.9 eV against a measured 8.9 (Afanas'ev and Stesmans, 2000)."], "why_null": "On silicon, melts by this potential put the conduction edges of Al₂O₃, AlN and ZrO₂ 0.9 to 1.7 eV below those from internal photoemission, so such melts' barriers are left null where the cations are mostly Al or mostly Zr.", "against_photoemission": "This very pair wasn't compared. In the check's ZrO₂ on Si, the insulator's conduction edge over the channel's valence edge is 0.57 eV below the median of 3 series of measurements (whose values span 1.0 eV), and the barrier for holes is 0.30 eV above the median of 3 series of measurements (whose values span 0.6 eV). This design may miss by another amount.", "this_stack": {"electron_barrier_ev": null, "hole_barrier_ev": null, "r2scan_gap_at_one_k_point_ev": 1.073}, "mean_of_all_stacks": {"electron_barrier_ev": null, "hole_barrier_ev": null, "percent_with_a_gap": 100.0}, "partly_crystallised": false, "strongest_bragg_peak_of_the_cations": 0.388, "mean_atom_of_the_channel_faces": {"bonds_to_insulator_anions": 2.0, "bonds_to_insulator_cations": 0.0, "bonds_along_the_face": 0.0, "share_with_under_four_bonds": 0.0}, "largest_force_left_ev_angstrom": 1.188, "quench_ps": 13.8, "structure_from_learned_potential": {"lattice_angstrom": [[10.88, 0.0, 0.0], [0.0, 10.88, 0.0], [0.0, 0.0, 29.5]], "sites_fractional": [["Si", 0.9899, 0.9829, 0.4616], ["Si", 0.2693, 0.2815, 0.471], ["Si", 0.0091, 0.5147, 0.4568], ["Si", 0.2137, 0.7255, 0.4637], ["Si", 0.5246, 0.0188, 0.4624], ["Si", 0.7337, 0.2191, 0.4592], ["Si", 0.485, 0.4833, 0.4654], ["Si", 0.7747, 0.7863, 0.4616], ["Si", 0.1261, 0.37, 0.4169], ["Si", 0.3709, 0.1286, 0.4219], ["Si", 0.1241, 0.8725, 0.4148], ["Si", 0.376, 0.6281, 0.4201], ["Si", 0.6241, 0.3723, 0.4178], ["Si", 0.8777, 0.1186, 0.4138], ["Si", 0.6282, 0.8806, 0.4142], ["Si", 0.8689, 0.6311, 0.4151], ["Si", 0.0014, 0.2485, 0.3696], ["Si", 0.2518, 0.0024, 0.3716], ["Si", 0.9987, 0.7497, 0.3682], ["Si", 0.2518, 0.5009, 0.371], ["Si", 0.4966, 0.2488, 0.3711], ["Si", 0.7514, 0.0004, 0.3671], ["Si", 0.4996, 0.7499, 0.3711], ["Si", 0.7467, 0.4994, 0.3703], ["Si", 0.125, 0.125, 0.3227], ["Si", 0.375, 0.375, 0.3227], ["Si", 0.125, 0.625, 0.3227], ["Si", 0.375, 0.875, 0.3227], ["Si", 0.625, 0.125, 0.3227], ["Si", 0.875, 0.375, 0.3227], ["Si", 0.625, 0.625, 0.3227], ["Si", 0.875, 0.875, 0.3227], ["Si", 0.0, 0.0, 0.2766], ["Si", 0.25, 0.25, 0.2766], ["Si", 0.0, 0.5, 0.2766], ["Si", 0.25, 0.75, 0.2766], ["Si", 0.5, 0.0, 0.2766], ["Si", 0.75, 0.25, 0.2766], ["Si", 0.5, 0.5, 0.2766], ["Si", 0.75, 0.75, 0.2766], ["Si", 0.125, 0.375, 0.2305], ["Si", 0.375, 0.125, 0.2305], ["Si", 0.125, 0.875, 0.2305], ["Si", 0.375, 0.625, 0.2305], ["Si", 0.625, 0.375, 0.2305], ["Si", 0.875, 0.125, 0.2305], ["Si", 0.625, 0.875, 0.2305], ["Si", 0.875, 0.625, 0.2305], ["Si", 0.0, 0.25, 0.1844], ["Si", 0.25, 0.0, 0.1844], ["Si", 0.0, 0.75, 0.1844], ["Si", 0.25, 0.5, 0.1844], ["Si", 0.5, 0.25, 0.1844], ["Si", 0.75, 0.0, 0.1844], ["Si", 0.5, 0.75, 0.1844], ["Si", 0.75, 0.5, 0.1844], ["Si", 0.125, 0.125, 0.1383], ["Si", 0.375, 0.375, 0.1383], ["Si", 0.125, 0.625, 0.1383], ["Si", 0.375, 0.875, 0.1383], ["Si", 0.625, 0.125, 0.1383], ["Si", 0.875, 0.375, 0.1383], ["Si", 0.625, 0.625, 0.1383], ["Si", 0.875, 0.875, 0.1383], ["Si", 0.998, 0.0031, 0.0904], ["Si", 0.2455, 0.2546, 0.0929], ["Si", 0.9981, 0.5053, 0.0918], ["Si", 0.248, 0.7493, 0.0912], ["Si", 0.4966, 0.0032, 0.0948], ["Si", 0.7469, 0.2562, 0.0909], ["Si", 0.5005, 0.4979, 0.0882], ["Si", 0.7529, 0.7484, 0.091], ["Si", 0.1304, 0.3876, 0.0487], ["Si", 0.3713, 0.1274, 0.0492], ["Si", 0.1202, 0.8716, 0.0445], ["Si", 0.3712, 0.6249, 0.0423], ["Si", 0.6208, 0.3721, 0.0385], ["Si", 0.8849, 0.1438, 0.0453], ["Si", 0.6305, 0.8876, 0.0507], ["Si", 0.8758, 0.6267, 0.0413], ["Si", 0.0025, 0.2879, 0.9977], ["Si", 0.2665, 0.9843, 0.0047], ["Si", 0.026, 0.7286, 0.9939], ["Si", 0.2606, 0.5817, 0.9728], ["Si", 0.5006, 0.2198, 0.9954], ["Si", 0.73, 0.0384, 0.0067], ["Si", 0.4858, 0.7823, 0.0084], ["Si", 0.7787, 0.4746, 0.9957], ["O", 0.8845, 0.8819, 0.4777], ["O", 0.2127, 0.7684, 0.5166], ["O", 0.6047, 0.7922, 0.6001], ["O", 0.6915, 0.3477, 0.5733], ["O", 0.0909, 0.2433, 0.9554], ["O", 0.4943, 0.6884, 0.686], ["Zr", 0.7696, 0.5674, 0.7385], ["O", 0.2769, 0.4548, 0.9439], ["O", 0.3012, 0.3243, 0.8636], ["O", 0.7641, 0.7856, 0.9081], ["Hf", 0.5786, 0.49, 0.8239], ["O", 0.1368, 0.5675, 0.8641], ["Zr", 0.1237, 0.7676, 0.6976], ["O", 0.2575, 0.9535, 0.5782], ["O", 0.0478, 0.8964, 0.828], ["Zr", 0.3181, 0.5081, 0.879], ["Zr", 0.9594, 0.1419, 0.8291], ["O", 0.4785, 0.9525, 0.5096], ["Hf", 0.6162, 0.8175, 0.8115], ["Zr", 0.338, 0.2898, 0.6644], ["Zr", 0.4115, 0.6323, 0.7472], ["O", 0.0086, 0.7912, 0.6256], ["O", 0.6634, 0.6479, 0.8393], ["O", 0.1212, 0.6093, 0.4672], ["O", 0.9025, 0.0803, 0.8854], ["O", 0.8136, 0.2618, 0.5022], ["O", 0.3424, 0.4855, 0.696], ["O", 0.2443, 0.7126, 0.6471], ["O", 0.517, 0.8125, 0.8726], ["Zr", 0.1906, 0.7748, 0.583], ["O", 0.5826, 0.5395, 0.756], ["O", 0.7793, 0.6508, 0.6723], ["O", 0.7432, 0.3902, 0.708], ["O", 0.2632, 0.9447, 0.7572], ["O", 0.6228, 0.0723, 0.8894], ["O", 0.5867, 0.1539, 0.7322], ["Zr", 0.6414, 0.6618, 0.9114], ["Zr", 0.6506, 0.7918, 0.6663], ["Zr", 0.5006, 0.1357, 0.8485], ["O", 0.2374, 0.2107, 0.6143], ["O", 0.2326, 0.025, 0.9525], ["O", 0.3468, 0.1383, 0.7978], ["Hf", 0.6986, 0.2773, 0.7634], ["O", 0.3792, 0.8849, 0.9879], ["Zr", 0.2413, 0.1955, 0.9225], ["O", 0.5229, 0.7457, 0.9559], ["O", 0.0163, 0.3185, 0.8327], ["O", 0.5064, 0.5171, 0.8878], ["Zr", 0.9528, 0.973, 0.6535], ["Zr", 0.8651, 0.3728, 0.5507], ["O", 0.1436, 0.9448, 0.6726], ["Zr", 0.9912, 0.5025, 0.8151], ["O", 0.1191, 0.6093, 0.9872], ["Zr", 0.6419, 0.637, 0.5559], ["O", 0.5776, 0.2978, 0.8176], ["O", 0.0182, 0.2763, 0.5726], ["Zr", 0.204, 0.2762, 0.804], ["O", 0.6273, 0.1223, 0.4768], ["Hf", 0.4479, 0.0048, 0.7463], ["O", 0.9367, 0.6203, 0.7642], ["O", 0.8733, 0.4248, 0.6295], ["Zr", 0.4517, 0.9125, 0.573], ["O", 0.7648, 0.946, 0.6592], ["O", 0.0382, 0.6032, 0.6835], ["Zr", 0.907, 0.8034, 0.7894], ["Zr", 0.1494, 0.4765, 0.7172], ["Zr", 0.6212, 0.0969, 0.664], ["O", 0.704, 0.7445, 0.5073], ["Zr", 0.1632, 0.3888, 0.5872], ["O", 0.3327, 0.435, 0.6109], ["O", 0.8264, 0.1697, 0.7834], ["O", 0.5491, 0.0024, 0.8051], ["O", 0.4665, 0.801, 0.7696], ["O", 0.3764, 0.3853, 0.4798], ["O", 0.5234, 0.2764, 0.6539], ["O", 0.6165, 0.1252, 0.9877], ["O", 0.2235, 0.2822, 0.7284], ["O", 0.0184, 0.7789, 0.9411], ["O", 0.2499, 0.8311, 0.8635], ["Hf", 0.2223, 0.9888, 0.8254], ["O", 0.5724, 0.5429, 0.6168], ["O", 0.7242, 0.5372, 0.9499], ["O", 0.73, 0.753, 0.7574], ["O", 0.0936, 0.5685, 0.5871], ["O", 0.1119, 0.378, 0.6563], ["O", 0.2231, 0.6616, 0.7405], ["O", 0.8109, 0.5825, 0.5715], ["O", 0.7696, 0.2059, 0.6553], ["O", 0.4159, 0.227, 0.9488], ["O", 0.9972, 0.0381, 0.5963], ["O", 0.0046, 0.1327, 0.6887], ["O", 0.8884, 0.3769, 0.9808], ["O", 0.1607, 0.4568, 0.7872], ["Zr", 0.6687, 0.3872, 0.635], ["Zr", 0.9312, 0.3043, 0.6787], ["O", 0.9767, 0.8584, 0.7284], ["O", 0.9792, 0.3922, 0.7342], ["O", 0.5266, 0.0394, 0.6097], ["O", 0.0658, 0.041, 0.5043], ["O", 0.5456, 0.5384, 0.5116], ["Zr", 0.9363, 0.613, 0.6237], ["Hf", 0.1359, 0.1079, 0.5618], ["Hf", 0.7684, 0.9666, 0.899], ["O", 0.7803, 0.904, 0.826], ["O", 0.7956, 0.9743, 0.9645], ["O", 0.3989, 0.5419, 0.8105], ["O", 0.3561, 0.1094, 0.6958], ["O", 0.1041, 0.1153, 0.7813], ["O", 0.1525, 0.1361, 0.8614], ["Zr", 0.3818, 0.8561, 0.9128], ["O", 0.3817, 0.7278, 0.5808], ["O", 0.2892, 0.6803, 0.9281], ["O", 0.9413, 0.6761, 0.8442], ["O", 0.3634, 0.0329, 0.8785], ["Zr", 0.0845, 0.7434, 0.8802], ["Zr", 0.1769, 0.0836, 0.7167], ["Zr", 0.3978, 0.5995, 0.6348], ["O", 0.9558, 0.4709, 0.5052], ["O", 0.2189, 0.256, 0.5233], ["O", 0.7769, 0.4459, 0.7978], ["O", 0.5515, 0.9333, 0.6966]]}, "structure_after_r2scan": {"lattice_angstrom": [[10.88, 0.0, 0.0], [0.0, 10.88, 0.0], [0.0, 0.0, 29.5]], "sites_fractional": [["Si", 0.9884, 0.9773, 0.4624], ["Si", 0.2681, 0.2788, 0.4676], ["Si", 0.0206, 0.5112, 0.4549], ["Si", 0.2199, 0.7258, 0.46], ["Si", 0.5286, 0.0177, 0.4611], ["Si", 0.734, 0.2208, 0.4612], ["Si", 0.4798, 0.4819, 0.4635], ["Si", 0.7753, 0.7789, 0.4631], ["Si", 0.13, 0.3679, 0.4139], ["Si", 0.3726, 0.1256, 0.4218], ["Si", 0.1231, 0.8724, 0.4142], ["Si", 0.3783, 0.6276, 0.4178], ["Si", 0.6243, 0.3716, 0.4187], ["Si", 0.8788, 0.1198, 0.4162], ["Si", 0.6323, 0.8775, 0.4149], ["Si", 0.8709, 0.6263, 0.4168], ["Si", 0.9998, 0.2468, 0.3692], ["Si", 0.251, 0.002, 0.3709], ["Si", 0.9973, 0.7475, 0.3684], ["Si", 0.2533, 0.5014, 0.3693], ["Si", 0.4972, 0.2485, 0.371], ["Si", 0.7531, 0.0012, 0.3679], ["Si", 0.5021, 0.7513, 0.3702], ["Si", 0.7468, 0.4988, 0.3706], ["Si", 0.125, 0.125, 0.3227], ["Si", 0.375, 0.375, 0.3227], ["Si", 0.125, 0.625, 0.3227], ["Si", 0.375, 0.875, 0.3227], ["Si", 0.625, 0.125, 0.3227], ["Si", 0.875, 0.375, 0.3227], ["Si", 0.625, 0.625, 0.3227], ["Si", 0.875, 0.875, 0.3227], ["Si", 0.0, 0.0, 0.2766], ["Si", 0.25, 0.25, 0.2766], ["Si", 0.0, 0.5, 0.2766], ["Si", 0.25, 0.75, 0.2766], ["Si", 0.5, 0.0, 0.2766], ["Si", 0.75, 0.25, 0.2766], ["Si", 0.5, 0.5, 0.2766], ["Si", 0.75, 0.75, 0.2766], ["Si", 0.125, 0.375, 0.2305], ["Si", 0.375, 0.125, 0.2305], ["Si", 0.125, 0.875, 0.2305], ["Si", 0.375, 0.625, 0.2305], ["Si", 0.625, 0.375, 0.2305], ["Si", 0.875, 0.125, 0.2305], ["Si", 0.625, 0.875, 0.2305], ["Si", 0.875, 0.625, 0.2305], ["Si", 0.0, 0.25, 0.1844], ["Si", 0.25, 0.0, 0.1844], ["Si", 0.0, 0.75, 0.1844], ["Si", 0.25, 0.5, 0.1844], ["Si", 0.5, 0.25, 0.1844], ["Si", 0.75, 0.0, 0.1844], ["Si", 0.5, 0.75, 0.1844], ["Si", 0.75, 0.5, 0.1844], ["Si", 0.125, 0.125, 0.1383], ["Si", 0.375, 0.375, 0.1383], ["Si", 0.125, 0.625, 0.1383], ["Si", 0.375, 0.875, 0.1383], ["Si", 0.625, 0.125, 0.1383], ["Si", 0.875, 0.375, 0.1383], ["Si", 0.625, 0.625, 0.1383], ["Si", 0.875, 0.875, 0.1383], ["Si", 0.9994, 0.0011, 0.0901], ["Si", 0.246, 0.2551, 0.0918], ["Si", 0.0018, 0.5046, 0.0908], ["Si", 0.2489, 0.7489, 0.0906], ["Si", 0.4978, 0.0016, 0.0948], ["Si", 0.7479, 0.254, 0.0909], ["Si", 0.5007, 0.4983, 0.0885], ["Si", 0.7532, 0.7483, 0.0908], ["Si", 0.139, 0.3933, 0.0447], ["Si", 0.3747, 0.1264, 0.0491], ["Si", 0.1258, 0.8748, 0.0427], ["Si", 0.3753, 0.6268, 0.0418], ["Si", 0.6217, 0.3716, 0.0392], ["Si", 0.8849, 0.1404, 0.0449], ["Si", 0.6301, 0.8861, 0.0499], ["Si", 0.8797, 0.63, 0.0407], ["Si", 0.001, 0.2867, 0.9993], ["Si", 0.2724, 0.9883, 0.002], ["Si", 0.032, 0.732, 0.9923], ["Si", 0.2401, 0.5238, 0.9901], ["Si", 0.5059, 0.2171, 0.9957], ["Si", 0.7314, 0.0349, 0.0062], ["Si", 0.4863, 0.7833, 0.0061], ["Si", 0.7799, 0.475, 0.9977], ["O", 0.8836, 0.877, 0.4795], ["O", 0.2279, 0.771, 0.5126], ["O", 0.6114, 0.7769, 0.597], ["O", 0.6934, 0.4081, 0.5673], ["O", 0.0837, 0.2475, 0.9547], ["O", 0.4978, 0.6878, 0.6857], ["Zr", 0.7801, 0.5564, 0.7375], ["O", 0.2736, 0.4372, 0.9455], ["O", 0.301, 0.3278, 0.8646], ["O", 0.775, 0.7737, 0.9055], ["Hf", 0.5818, 0.4799, 0.8226], ["O", 0.1461, 0.559, 0.8626], ["Zr", 0.1414, 0.7585, 0.6966], ["O", 0.2667, 0.9412, 0.5761], ["O", 0.0562, 0.901, 0.8252], ["Zr", 0.3297, 0.5149, 0.8836], ["Zr", 0.9733, 0.1321, 0.8287], ["O", 0.4812, 0.9484, 0.5077], ["Hf", 0.6313, 0.8064, 0.8103], ["Zr", 0.3432, 0.2831, 0.6597], ["Zr", 0.4206, 0.6286, 0.7473], ["O", 0.0221, 0.7886, 0.6212], ["O", 0.6746, 0.6333, 0.8384], ["O", 0.1252, 0.6118, 0.4668], ["O", 0.9182, 0.0709, 0.8856], ["O", 0.8073, 0.2649, 0.5064], ["O", 0.3494, 0.4783, 0.6922], ["O", 0.2585, 0.7128, 0.6458], ["O", 0.5289, 0.7974, 0.8696], ["Zr", 0.1986, 0.751, 0.5786], ["O", 0.5896, 0.5418, 0.7568], ["O", 0.7948, 0.653, 0.6695], ["O", 0.7227, 0.393, 0.7056], ["O", 0.28, 0.943, 0.7563], ["O", 0.6397, 0.0556, 0.887], ["O", 0.6061, 0.1458, 0.7264], ["Zr", 0.6479, 0.6539, 0.9102], ["Zr", 0.6555, 0.7829, 0.6622], ["Zr", 0.517, 0.1209, 0.8465], ["O", 0.253, 0.2011, 0.6076], ["O", 0.2373, 0.0431, 0.9521], ["O", 0.3619, 0.1391, 0.7966], ["Hf", 0.7132, 0.2691, 0.7613], ["O", 0.3802, 0.8839, 0.9836], ["Zr", 0.2424, 0.2158, 0.9244], ["O", 0.5306, 0.744, 0.9544], ["O", 0.0237, 0.3117, 0.8324], ["O", 0.5186, 0.5047, 0.8876], ["Zr", 0.9653, 0.9584, 0.6538], ["Zr", 0.8748, 0.3843, 0.5495], ["O", 0.1569, 0.9375, 0.6733], ["Zr", 0.0049, 0.4978, 0.8177], ["O", 0.121, 0.6129, 0.98], ["Zr", 0.653, 0.6053, 0.555], ["O", 0.5899, 0.287, 0.8142], ["O", 0.0195, 0.2892, 0.5808], ["Zr", 0.218, 0.2723, 0.8054], ["O", 0.6281, 0.1223, 0.4777], ["Hf", 0.4632, 0.0005, 0.743], ["O", 0.9529, 0.6017, 0.7627], ["O", 0.874, 0.4294, 0.6272], ["Zr", 0.4598, 0.8958, 0.5699], ["O", 0.7753, 0.9397, 0.6554], ["O", 0.0554, 0.5979, 0.6785], ["Zr", 0.9215, 0.7957, 0.7878], ["Zr", 0.1492, 0.4617, 0.7132], ["Zr", 0.6339, 0.0895, 0.6584], ["O", 0.7044, 0.7278, 0.5073], ["Zr", 0.184, 0.3868, 0.5773], ["O", 0.3486, 0.429, 0.6041], ["O", 0.8367, 0.1611, 0.785], ["O", 0.5677, 0.9961, 0.8007], ["O", 0.4808, 0.7949, 0.7684], ["O", 0.37, 0.386, 0.4799], ["O", 0.5319, 0.2663, 0.6471], ["O", 0.6206, 0.1223, 0.9856], ["O", 0.2305, 0.2748, 0.7236], ["O", 0.0258, 0.7881, 0.9399], ["O", 0.2547, 0.8266, 0.8601], ["Hf", 0.2348, 0.9871, 0.8245], ["O", 0.5839, 0.5443, 0.6225], ["O", 0.7268, 0.5334, 0.9508], ["O", 0.7463, 0.7397, 0.7577], ["O", 0.1154, 0.5687, 0.5826], ["O", 0.1474, 0.3708, 0.6485], ["O", 0.2332, 0.6532, 0.7402], ["O", 0.8431, 0.5907, 0.5651], ["O", 0.7789, 0.2079, 0.6433], ["O", 0.4228, 0.229, 0.9491], ["O", 0.0148, 0.0484, 0.6001], ["O", 0.0113, 0.1184, 0.6889], ["O", 0.8875, 0.3767, 0.9821], ["O", 0.1581, 0.4433, 0.7827], ["Zr", 0.677, 0.3815, 0.6356], ["Zr", 0.9696, 0.2804, 0.6553], ["O", 0.9854, 0.8456, 0.7247], ["O", 0.9824, 0.3733, 0.7123], ["O", 0.5355, 0.0228, 0.607], ["O", 0.0682, 0.0301, 0.5054], ["O", 0.5352, 0.5393, 0.5102], ["Zr", 0.9408, 0.6153, 0.6224], ["Hf", 0.1547, 0.0886, 0.5611], ["Hf", 0.7869, 0.9549, 0.899], ["O", 0.7936, 0.8931, 0.8244], ["O", 0.7957, 0.9653, 0.9647], ["O", 0.4047, 0.5347, 0.8109], ["O", 0.3676, 0.1055, 0.6933], ["O", 0.1192, 0.1135, 0.7808], ["O", 0.1683, 0.1343, 0.8614], ["Zr", 0.3923, 0.842, 0.9093], ["O", 0.3862, 0.7123, 0.578], ["O", 0.3054, 0.673, 0.9198], ["O", 0.9587, 0.6768, 0.8424], ["O", 0.3813, 0.0151, 0.874], ["Zr", 0.1009, 0.7359, 0.8814], ["Zr", 0.1886, 0.0788, 0.7162], ["Zr", 0.4048, 0.5907, 0.635], ["O", 0.9885, 0.4517, 0.5043], ["O", 0.2132, 0.2505, 0.5201], ["O", 0.7869, 0.4344, 0.793], ["O", 0.5625, 0.9276, 0.6932]]}, "definitions": "The barrier for holes is the channel's valence edge less the insulator's, and that for electrons is the insulator's conduction edge less the channel's. By our own rule, the glass's valence edge passes over one filled level for every 20 anions, which in oxides usually puts it 0.2 to 0.7 eV under the highest, and with nitrogen can put it further. Its conduction edge passes over up to as many empty levels that are spread over fewer than ten atoms.", "run_times": ["r²SCAN and HSE06 on the channel's crystal in our DFT code (8 atoms): 26 s on 16 vCPUs (Intel Xeon).", "melt, quench and vibrations of the glass with PET-MAD, 6 runs (105 atoms): 776 to 2,480 s each on 4 vCPUs (AMD EPYC, Intel Xeon).", "r²SCAN relaxation of the glass in our DFT code, 6 runs (105 atoms): 126 to 591 s each on 16 vCPUs (AMD EPYC, Intel Xeon).", "levels of the glass in our DFT code, once with HSE06 and twice with dielectric-dependent PBE0, 6 runs (105 atoms): 230 to 538 s each on 16 vCPUs (AMD EPYC, Intel Xeon).", "melt and quench of the insulator on the channel with PET-MAD, 10 runs (209 atoms): 1,009 to 3,048 s each on 16 vCPUs (AMD EPYC).", "r²SCAN relaxation of the stack in our DFT code, 10 runs (209 atoms): 122 to 432 s each on 16 vCPUs (AMD EPYC, Intel Xeon)."]}